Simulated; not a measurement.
{"formula": "CoNiPd3", "space_group": "P2_1/m", "property": "plasma frequency and Fermi velocity", "method": {"name": "r²SCAN", "program": "The DFT code and BoltzTraP2 26.3.1", "known_error": "In our tests on 28 metals, its plasma frequencies missed the measured ones by 13% in the median and were mostly too high, most of all in the magnets Fe and FeSn, at 1.7 and 2.6 times the measured."}, "notes": ["BoltzTraP2 interpolated the bands from 8996 irreducible k-points. The sums over the Fermi surface are at 300 K, without spin–orbit coupling. The plasma frequency is Drude's, unscreened. All electrons are taken to have one mean free path λ, which isn't calculated. Correlations that make electrons heavier are left out.", "These are the figures of the magnetic order that is given, and can change much with that order.", "The remaining notes are on the crystal's structure and ground state.", "r²SCAN puts the magnetic metals Cr, Fe and Co too low in energy beside many of their compounds, so one that has been made can seem unstable, most of all where that element is among its competing phases.", "r²SCAN can give a metal moments that are too large, or that the real one lacks, and can choose the wrong order."], "structure": {"cell": {"a": 5.931, "b": 3.812, "c": 5.942, "beta": 90.58}, "sites": [["Co", "2e", 0.0503, 0.25, 0.3382], ["Ni", "2e", 0.8607, 0.25, 0.9577], ["Pd", "2e", 0.2302, 0.25, 0.7471], ["Pd", "2e", 0.4404, 0.25, 0.148], ["Pd", "2e", 0.67, 0.25, 0.5567]], "relaxed_in": "r²SCAN", "starting_structure": "a calculated one from the Alexandria database"}, "values": {"plasma_frequency_eV": 5.43, "rms_fermi_velocity_1e5_m_per_s": 4.06, "resistivity_times_mean_free_path_1e-16_ohm_m2": 9.03, "lowest_plasma_frequency_eV": 5.2, "highest_plasma_frequency_eV": 5.59, "resistivity_times_mean_free_path_along_best_axis_1e-16_ohm_m2": 8.07, "resistivity_times_mean_free_path_along_worst_axis_1e-16_ohm_m2": 10.9, "spin_polarisation_of_current_percent": 40}, "ground_state": {"method": "r²SCAN", "program": "dft", "energy_above_hull_meV_per_atom": 34, "magnetic_order": "ferromagnetic"}, "notes_on_the_results": {"notes": ["The plasma frequency is 5.59 eV at 10° from c, 5.50 along b and 5.20 at 10° from the normal to the bc plane, with a root mean square of 5.43.", "The resistivity times λ is 8.07 × 10⁻¹⁶ Ω m² at 5° from c, 8.56 along b and 10.9 at 5° from the normal to the bc plane, with a harmonic mean of 9.03.", "The mean plasma frequency is 4.55 eV for the majority spin and 2.97 eV for the minority spin, which add in squares. In these sums the two spins have 0.13 and 0.79 states per eV and atom, with root-mean-square velocities of 9.20 and 2.39 × 10⁵ m/s. With one relaxation time, the current's spin polarisation is 40%, in favour of the majority spin."]}, "run_times": {"this_property": ["r²SCAN single point with band energies, 43 runs (10 atoms, 648 k-points, spin-polarised): from 33 s (bands at 352 k-points) to 53 s (bands at 375 k-points) on 16 vCPUs (AMD EPYC), summing to 32 min.", "BoltzTraP2, band interpolation and Boltzmann transport, 3 runs (10 atoms, 19 bands): from 30 s (430 irreducible k-points) to 48 s (1,098 irreducible k-points) on 4 vCPUs (AMD EPYC), summing to 1.9 min.", "BoltzTraP2, band interpolation and Boltzmann transport, 2 runs (10 atoms, 19 bands): 70 s (3,172 irreducible k-points) and 5.6 min (8,996 irreducible k-points) on 32 vCPUs (AMD EPYC).", "Together these used 12 vCPU-hours."]}}